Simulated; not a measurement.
{"formula": "Sc5NiRh4", "space_group": "P4/mmm", "property": "Bader charges", "method": {"name": "r²SCAN, with Bader's analysis of the density", "program": "our DFT code", "known_error": "In our tests on over 100 crystals, our DFT code's and VASP's mean charges of an element differed by 0.01 e in the median, and by about 0.3 e at most, in perchlorates, where our DFT code's match a calculation with all the electrons."}, "notes": ["A Bader charge is not an oxidation state: in a salt it's usually smaller, and in an alloy it also counts how the atoms share the space.", "Our own script averages the atoms' charges, and gives any maximum of the density on a bond between two like atoms of a non-metal or metalloid to those atoms.", "Electrons between the atoms, as in an electride, count as an atom's unless the density has a maximum there."], "values": {"mean_charges_e": {"Sc": 1.56, "Ni": -1.42, "Rh": -1.59}, "mean_basin_volumes_Å3": {"Sc": 10.2, "Ni": 20.2, "Rh": 23.1}}, "structure": {"cell": {"a": 3.192, "c": 16.054}, "sites": [["Sc", "1a", 0, 0, 0], ["Sc", "2g", 0, 0, 0.2018], ["Sc", "2g", 0, 0, 0.4034], ["Ni", "1d", 0.5, 0.5, 0.5], ["Rh", "2h", 0.5, 0.5, 0.101], ["Rh", "2h", 0.5, 0.5, 0.303]], "relaxed_in": "r²SCAN", "starting_structure": "a calculated one from the Open Quantum Materials Database"}, "ground_state": {"method": "r²SCAN", "program": "our DFT code", "energy_above_hull_meV_per_atom": 7, "magnetic_order": "none"}, "run_times": {"this_property": ["Our DFT code, r²SCAN single point with Bader charges (10 atoms, 512 k-points): 25 s on 4 vCPUs (AMD EPYC)."]}}